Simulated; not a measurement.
{"material": "amorphous Si₅₈Al₃₃Sr₉ oxynitride with 27% N", "nominal_atomic_percent": {"Al": 13.01, "N": 16.36, "O": 44.23, "Si": 22.86, "Sr": 3.55}, "how_its_cells_were_made": "The learned potential PET-MAD-S 1.6 cooled 6 melts of about 102 atoms (starting temperature 3800 to 4400 K) at 84 to 97 K/ps, with its pressure corrected to DFT's, to 45% of their starting temperature, and then to 300 K in a few ps. VASP, in r²SCAN+rVV10 without spin, then relaxed each glass's atoms and volume at 0 K. Springs kept the hot anions from pairing. So fast a quench leaves more disorder than a real glass has, and the composition may really crystallise or unmix.", "cell": "Number 6 of 6. One cell's values scatter about the glass's.", "atoms_in_the_cell": {"Al": 14, "N": 16, "O": 46, "Si": 23, "Sr": 3}, "structure": {"method": "A learned potential's quench, last relaxed in r²SCAN+rVV10 by our DFT code.", "cubic_cell_side_angstrom": 10.72, "positions_angstrom": {"Al": [[4.05, 7.6, 0.8], [1.16, 1.06, 9.58], [2.15, 5.12, 1.74], [9.22, 0.03, 9.1], [5.06, 3.99, 2.42], [0.27, 9.01, 2.48], [8.78, 2.09, 0.31], [9.46, 7.11, 0.52], [4.04, 0.92, 7.72], [1.62, 7.93, 0.03], [5.17, 2.93, 5.41], [7.12, 4.32, 0.43], [4.14, 6.26, 6.09], [3.5, 10.55, 10.42]], "N": [[3.03, 9.27, 4.57], [3.7, 4.39, 9.43], [10.39, 1.45, 4.02], [5.58, 9.97, 4.36], [6.75, 10.03, 1.88], [2.81, 1.41, 3.89], [5.1, 4.71, 5.97], [7.53, 7.64, 3.5], [0.66, 7.74, 3.74], [1.57, 8.46, 6.64], [9.36, 9.75, 2.67], [2.77, 10.61, 8.59], [1.04, 4.98, 3.2], [5.18, 7.84, 2.19], [6.43, 5.23, 1.87], [2.59, 6.42, 5.14]], "O": [[7.41, 6.24, 5.99], [2.36, 3.74, 5.21], [9.89, 6.22, 1.91], [1.23, 1.57, 6.26], [0.34, 6.12, 7.43], [3.51, 4.81, 2.94], [2.49, 6.64, 0.93], [6.24, 4.07, 9.7], [4.8, 3.14, 0.9], [6.27, 1.65, 5.88], [4.9, 7.83, 6.06], [9.05, 1.75, 2.0], [5.28, 10.3, 10.34], [4.03, 10.35, 2.23], [1.06, 5.24, 9.6], [0.31, 10.41, 8.62], [1.52, 2.68, 8.99], [1.5, 8.03, 8.98], [3.22, 6.41, 7.79], [8.52, 1.59, 8.39], [0.09, 8.33, 0.75], [7.4, 10.03, 6.2], [8.84, 9.25, 8.07], [4.66, 1.88, 9.08], [8.72, 3.82, 0.4], [4.72, 6.98, 10.03], [7.9, 10.08, 10.15], [7.81, 0.82, 4.05], [7.83, 7.7, 1.09], [5.8, 6.04, 8.04], [10.14, 1.16, 10.32], [7.06, 1.62, 0.26], [2.23, 0.88, 0.24], [3.78, 2.06, 6.36], [3.03, 8.92, 0.24], [9.99, 10.62, 6.16], [9.14, 8.17, 5.64], [1.49, 10.2, 2.54], [9.46, 2.59, 6.18], [5.71, 3.13, 3.75], [9.65, 4.07, 8.37], [1.97, 3.79, 0.68], [4.73, 10.23, 6.86], [9.4, 5.85, 4.41], [9.47, 6.44, 9.65], [7.43, 3.87, 7.13]], "Si": [[4.88, 3.21, 9.98], [2.47, 2.11, 5.34], [1.89, 8.01, 4.92], [4.41, 5.84, 8.94], [10.38, 5.42, 8.78], [10.45, 1.37, 5.64], [9.19, 0.66, 3.18], [1.58, 9.56, 8.03], [2.37, 5.0, 4.24], [6.59, 6.86, 2.23], [8.32, 7.0, 4.89], [7.97, 8.93, 2.34], [6.7, 0.32, 5.11], [5.35, 9.54, 2.7], [2.83, 10.55, 3.38], [4.5, 9.31, 5.52], [2.06, 3.95, 9.78], [10.63, 6.23, 3.34], [8.72, 2.97, 7.6], [6.71, 0.04, 0.3], [1.65, 7.05, 7.59], [8.9, 9.5, 6.5], [6.48, 5.14, 6.8]], "Sr": [[6.33, 8.79, 8.39], [1.06, 1.98, 2.04], [8.29, 3.41, 3.89]]}}, "density": {"method": "The volume that VASP's r²SCAN+rVV10 gave after the learned potential's quench.", "known_error": "It was 4% from the measured density (root mean square) in 45 oxide glasses and dense films.", "g_per_cm3": 3.03}, "thermal_conductivity": {"method": "Calculated by the harmonic theory of Allen and Feldman, in r²SCAN+rVV10 without spin, by our plane-wave PAW DFT code. That relaxed the cell's atoms again at its volume, to 0.003 eV/Å, and found its force constants by perturbation theory, at 500 eV and Γ. They were interpolated to 4×4×4 wavevectors, with the long-ranged forces of the Born charges. A mode's diffusivity sums its couplings to the others by the heat flux, and we gave that sum's delta function a Gaussian's standard deviation of 1.5 meV, which is four spacings of the lower half of the modes. The modes have Bose–Einstein statistics, and the structure is frozen at every temperature. Anharmonicity, the long free paths of sound waves, any electrons' heat and a film's interfaces are left out.", "known_error": "It usually reads low, and it failed its check on films. For about 55 bulk oxide glasses at room temperature, it gave a median 0.8 of the measured value, and 0.65 to 1.1 for eight in ten. About a quarter of those were measured as diffusivities, which we multiplied by our own heat capacities. For 19 oxide and nitride films the median was 0.8 too, but that range was 0.5 to 1.6, and it predicted the changes between one laboratory's films no better than assuming none. In–Zn and In–Ga–Zn oxides read 0.45 to 0.75, and no oxide of Hf or Zr could be checked. Other temperatures are nearly unchecked, and the cold values can be much lower still, as Si₃N₄'s was at 100 K.", "at_300_k_w_per_m_k": 1.16, "along_x_y_and_z_at_300_k_w_per_m_k": [1.19, 1.2, 1.11], "by_temperature_w_per_m_k": {"100 K": 0.494, "150 K": 0.75, "200 K": 0.934, "250 K": 1.07, "300 K": 1.16, "400 K": 1.29, "500 K": 1.37, "600 K": 1.42}}, "dielectric_response": {"method": "Perturbation theory in r²SCAN+rVV10 by our DFT code, on a shifted 2×2×2 mesh, with the ions' part from the harmonic modes at Γ. One soft mode can dominate that part in a cell.", "known_error": "These weren't themselves checked against measurements. In 356 oxide cells both constants were a median 2% above those of a method in VASP, whose static constant erred by about 25% against measured oxides. That one was 1.6 to 1.8 times too high for five of nine films with much La or Zr, and only 0.4 to 0.6 of the four highest measured constants, those of Nb₂O₅, SrTa₂O₆, LaLuO₃ and a bismuth borate.", "electronic_dielectric_constant": 2.95, "static_dielectric_constant": 8.14, "mean_born_charges_e": {"Al": 2.75, "N": -2.15, "O": -1.84, "Si": 3.19, "Sr": 2.53}}, "run_times": ["r²SCAN+rVV10 relaxation, perturbation theory with a field and Allen–Feldman sums in our DFT code (102 atoms): 367 s on 16 vCPUs (AMD EPYC)."]}